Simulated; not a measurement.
{"formula": "Mg6AuGa5", "space_group": "Cmmm", "property": "plasma frequency and Fermi velocity", "method": {"name": "r²SCAN", "program": "The DFT code and BoltzTraP2 26.3.1", "known_error": "In our tests on 28 metals, its plasma frequencies missed the measured ones by 13% in the median and were mostly too high, most of all in the magnets Fe and FeSn, at 1.7 and 2.6 times the measured."}, "notes": ["BoltzTraP2 interpolated the bands from 7830 irreducible k-points. The sums over the Fermi surface are at 300 K, without spin–orbit coupling. The plasma frequency is Drude's, unscreened. All electrons are taken to have one mean free path λ, which isn't calculated. Correlations that make electrons heavier are left out."], "structure": {"cell": {"a": 4.642, "b": 13.918, "c": 6.82}, "sites": [["Mg", "4k", 0, 0, 0.2418], ["Mg", "8n", 0, 0.3365, 0.2484], ["Au", "2b", 0.5, 0, 0], ["Ga", "2c", 0.5, 0, 0.5], ["Ga", "4i", 0, 0.1703, 0], ["Ga", "4j", 0, 0.1679, 0.5]], "relaxed_in": "r²SCAN", "starting_structure": "a calculated one from the Alexandria database"}, "values": {"plasma_frequency_eV": 8.82, "rms_fermi_velocity_1e5_m_per_s": 13.7, "resistivity_times_mean_free_path_1e-16_ohm_m2": 8.99, "lowest_plasma_frequency_eV": 8.69, "highest_plasma_frequency_eV": 8.9, "resistivity_times_mean_free_path_along_best_axis_1e-16_ohm_m2": 8.82, "resistivity_times_mean_free_path_along_worst_axis_1e-16_ohm_m2": 9.14}, "ground_state": {"method": "r²SCAN", "program": "dft", "energy_above_hull_meV_per_atom": 49, "magnetic_order": "none"}, "notes_on_the_results": {"notes": ["The plasma frequency is 8.90 eV along a, 8.89 along b and 8.69 along c, with a root mean square of 8.82. On their own k-mesh, these sums have 0.29 states per eV and atom at the Fermi level.", "The resistivity times λ is 8.82 × 10⁻¹⁶ Ω m² along a, 9.00 along b and 9.14 along c, with a harmonic mean of 8.99."]}, "run_times": {"this_property": ["r²SCAN single point with band energies, 16 runs (12 atoms, 192 k-points): from 9 s (bands at 70 k-points) to 45 s (bands at 1,566 k-points) on 16 vCPUs (AMD EPYC), summing to 7.0 min.", "BoltzTraP2, band interpolation and Boltzmann transport, 5 runs (12 atoms, 7 bands): from 13 s (70 irreducible k-points) to 70 s (2,800 irreducible k-points) on 4 vCPUs (AMD EPYC), summing to 2.2 min.", "BoltzTraP2, band interpolation and Boltzmann transport (12 atoms, 7 bands, 7,830 irreducible k-points): 4.8 min on 32 vCPUs (AMD EPYC).", "Together these used 4.6 vCPU-hours."]}}